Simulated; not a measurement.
{"formula": "C13H16N4O3", "space_group": "P-1", "property": "spin–orbit splittings at the band edges", "method": {"name": "r²SCAN with spin–orbit coupling", "program": "dft", "known_error": "In our tests on 11 semiconductors with no atom heavier than tellurium, r²SCAN's split-off energies were typically 5% under the measured ones (in Carrier and Wei, arXiv:cond-mat/0403409), while its gaps are usually too narrow, and its spin splittings have had only one test against measurement (Sakano et al., arXiv:1205.3005)."}, "notes": ["The bands, and so the gap, were made self-consistent with spin–orbit coupling, with no atom moved.", "The crystal has an inversion, which with time reversal keeps every level twofold, so no band's spins are split.", "Coordinates of k are in the reciprocal axes of the conventional cell.", "The remaining notes are on the crystal's structure and ground state.", "In a crystal of molecules, the gap in r²SCAN+rVV10 was typically 35 to 45% narrower than by G₀W₀ in our tests."], "structure": {"cell": {"a": 6.799, "b": 7.377, "c": 14.174, "alpha": 85.17, "beta": 84.68, "gamma": 64.65}, "sites": [["C", "2i", 0.0102, 0.2467, 0.3172], ["C", "2i", 0.0704, 0.1647, 0.1604], ["C", "2i", 0.1334, 0.3553, 0.3014], ["C", "2i", 0.1628, 0.4449, 0.3784], ["C", "2i", 0.1669, 0.6052, 0.177], ["C", "2i", 0.1955, 0.2715, 0.1365], ["C", "2i", 0.2433, 0.2479, 0.0394], ["C", "2i", 0.2488, 0.3814, 0.2067], ["C", "2i", 0.3395, 0.153, 0.6179], ["C", "2i", 0.3678, 0.3265, 0.9695], ["C", "2i", 0.4069, 0.9198, 0.751], ["C", "2i", 0.468, 0.795, 0.3883], ["C", "2i", 0.4991, 0.2979, 0.218], ["H", "2i", -0.0087, 0.6717, 0.1707], ["H", "2i", 0.1156, 0.6873, 0.5456], ["H", "2i", 0.1471, 0.0831, 0.9504], ["H", "2i", 0.1994, 0.8374, 0.6039], ["H", "2i", 0.2013, 0.6862, 0.2296], ["H", "2i", 0.2456, 0.6269, 0.1091], ["H", "2i", 0.2042, 0.2532, 0.6628], ["H", "2i", 0.2832, 0.1551, 0.5482], ["H", "2i", 0.2706, 0.4857, 0.9509], ["H", "2i", 0.3297, 0.9024, 0.4296], ["H", "2i", 0.4128, 0.244, 0.9048], ["H", "2i", 0.4159, 0.7941, 0.3178], ["H", "2i", 0.4191, 0.6861, 0.85], ["H", "2i", 0.4746, 0.6143, 0.7303], ["H", "2i", 0.4872, 0.3538, 0.5771], ["H", "2i", 0.5167, 0.3125, 0.9989], ["O", "2i", 0.0183, 0.8563, 0.7513], ["O", "2i", 0.3522, 0.0559, 0.8041], ["O", "2i", 0.4002, 0.9478, 0.6561], ["N", "2i", 0.0364, 0.081, 0.0886], ["N", "2i", 0.0915, 0.7775, 0.6005], ["N", "2i", 0.1464, 0.134, 0.015], ["N", "2i", 0.1941, 0.5214, 0.4402]], "relaxed_in": "r²SCAN+rVV10", "starting_structure": "a measured one from the Crystallography Open Database"}, "values": {"r²SCAN_gap_without_the_coupling_eV": 3.93, "r²SCAN_gap_with_the_coupling_eV": 3.93, "valence_top_at": "zone-boundary point k = (0.5, 0.5, 0)", "conduction_bottom_at": "Γ", "valence_spin_splitting_meV": 0, "valence_spin_splitting_coefficient_α_eV_Å": 0, "conduction_spin_splitting_meV": 0, "conduction_spin_splitting_coefficient_α_eV_Å": 0}, "ground_state": {"method": "r²SCAN+rVV10", "program": "dft", "energy_above_hull_meV_per_atom": 218, "magnetic_order": "none"}, "notes_on_the_results": {"notes": ["Without the coupling, neither edge is a threefold level that lies clear of the other bands, so no split-off energy is given.", "The remaining notes are on the crystal's structure and ground state.", "Its volume ends 6% smaller than in the measured structure from which it began. The calculation leaves out thermal and zero-point expansion."]}, "run_times": {"this_property": ["r²SCAN single point, 2 runs (72 atoms): 18 s (18 k-points) and 25 s (60 k-points) on 16 vCPUs (Intel Xeon).", "r²SCAN single point with band energies, 3 runs (72 atoms, 18 k-points): from 20 s (bands at 15 k-points) to 48 s (bands at 71 k-points) on 16 vCPUs (Intel Xeon), summing to 1.8 min.", "r²SCAN+SOC single point with band energies (72 atoms, 18 k-points, with a search for the band edges over many further k-points): 44 s on 16 vCPUs (Intel Xeon).", "Together these used 53 vCPU-minutes."]}}